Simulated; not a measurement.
{"formula": "KCeI4", "space_group": "C2/m", "property": "effective masses", "method": {"name": "r²SCAN+rVV10 without spin–orbit coupling or phonons, as the bare bands' conductivity masses, averaged over each edge's carriers at 300 K", "program": "The DFT code and BoltzTraP2 26.3.1"}, "notes": ["The layers lie in the bc plane.", "A carrier's mass is the harmonic mean over directions.", "The distance to the next band is the least at one k-point, among the states within 0.1 eV of the edge.", "The masses are averaged over magnetic domains.", "Spin–orbit coupling on its heavy atoms can change the masses markedly.", "The moments are held in their order, which a real crystal may have lost at 300 K. Another order, even of nearly the same energy, can halve or double a heavy mass.", "Values are capped at 50 mₑ. A heavier mass is only rough, and the interpolation's noise can make it far too light.", "The remaining notes are on the crystal's structure and ground state.", "r²SCAN leaves the 4f electron of trivalent Ce at the Fermi level, which can make an insulator a metal. A partly filled 4f shell has several states in r²SCAN, and a calculation can end in one that is up to 0.1 eV per atom above the lowest.", "r²SCAN+rVV10 can choose the wrong magnetic order, or give one to a crystal that really has none."], "caution": "Some of these results are doubtful; see the notes after them.", "structure": {"cell": {"a": 13.994, "b": 4.705, "c": 8.622, "beta": 102.76}, "sites": [["K", "2a", 0, 0, 0], ["Ce", "2d", 0, 0.5, 0.5], ["I", "4i", 0.1283, 0, 0.3998], ["I", "4i", 0.3679, 0, 0.1614]], "relaxed_in": "r²SCAN+rVV10", "starting_structure": "a calculated one from the Alexandria database"}, "values": {"electron_mass_mₑ": 27, "electron_masses_by_direction_mₑ": {"along b": 9.4, "at 4° from a": "over 50", "at 4° from the normal to the ab plane": "over 50"}, "electron_mass_within_layers_mₑ": 19, "electron_density_of_states_mass_mₑ": 16, "effective_density_of_conduction_states_at_300_K_per_cm3": 1.7e+21, "distance_to_the_next_conduction_band_of_its_spin_eV": 0.01, "hole_mass_mₑ": "over 50", "hole_masses_by_direction_mₑ": {"along a": "over 50", "along b": "over 50", "normal to the ab plane": "over 50"}, "hole_mass_within_layers_mₑ": "over 50", "hole_density_of_states_mass_mₑ": 27, "effective_density_of_valence_states_at_300_K_per_cm3": 3.4e+21, "distance_to_the_next_valence_band_of_its_spin_eV": 1.11}, "ground_state": {"method": "r²SCAN+rVV10", "program": "dft", "energy_above_hull_meV_per_atom": 65, "magnetic_order": "antiferromagnetic", "kind_of_order_is_decided_in_this_method": false}, "notes_on_the_results": {"notes": ["Electrons: 9.42 mₑ along b, 300 at 4° from a and 2100 at 4° from the normal to the ab plane, with a harmonic mean of 27.3. Within the layers the mass runs from 9.42 mₑ along b to 1800 along c, with a harmonic mean of 18.7, or 15.9 with the heavier counted as 50. Their density-of-states mass, with all bands and valleys, is 16.4 mₑ. At the edge's own wavevector, the next band of its spin lies 0.08 eV higher. Among the states within 0.1 eV of the edge, that vertical distance falls to about 0.01 eV.", "Holes: 7900 mₑ along a, 33000 along b and over 100000 normal to the ab plane, with a harmonic mean of 19000. Within the layers the mass runs from 33000 mₑ along b to over 100000 along c, with a harmonic mean of 51000. Their density-of-states mass, with all bands and valleys, is 26.6 mₑ. At the edge's own wavevector, the next band of its spin lies 1.29 eV lower. Among the states within 0.1 eV of the edge, that vertical distance falls to about 1.11 eV.", "HSE06 puts a band edge in another valley, so the masses may differ from these.", "The gap of these bands, 1.08 eV, is well under HSE06's, 3.40, so their edges may be other states than the real ones, or have other shapes.", "The conduction band may be cerium's 4f, which r²SCAN misplaces.", "The magnetic cell is twice as large as the crystal's primitive cell. That folds the bands, so the next band can be the same one, brought from another wavevector.", "The remaining notes are on the crystal's structure and ground state.", "The magnetic order is undecided, since the states that were compared may fill their orbitals differently.", "Beside the open 4f shell of trivalent Ce, the gap in r²SCAN+rVV10 usually opens at the 4f levels, and one of this size was typically a third of HSE06's in our tests."], "on_the_method": {"known_error": "We have no test on magnets or on bands as narrow as its electrons' and holes', whose masses depend strongly on the functional, and whose real carriers often hop as small polarons."}}, "run_times": {"this_property": ["r²SCAN+rVV10 single point with band energies, 5 runs (12 atoms, 75 k-points, spin-polarised): from 42 s (bands at 1 k-point) to 2.3 min (bands at 320 k-points) on 16 vCPUs, summing to 7.2 min.", "BoltzTraP2, band interpolation and Boltzmann transport (12 atoms, 8 bands, 291 irreducible k-points): 3 s on 4 vCPUs (Intel Xeon).", "Together these used 1.9 vCPU-hours."]}}